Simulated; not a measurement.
{"formula": "ZnAl2SeS3", "space_group": "P1", "property": "band gap", "method": {"name": "HSE06, without phonons or spin–orbit coupling, but for the values that name the coupling", "program": "dft", "known_error": "In our tests on 150 semiconductors to which it gave 1 to 4 eV, HSE06 missed the measured gap by 0.3 eV on average, and was up to about 1 eV too narrow in ionic ones."}, "notes": ["Coordinates of k are in the reciprocal axes of the conventional cell."], "values": {"band_gap_eV": 3.88, "gap_type": "indirect", "valence_top_at": "zone-boundary point k = (0.5, −0.5, 0)", "conduction_bottom_at": "Γ", "least_direct_gap_eV": 3.96, "least_direct_gap_at": "Γ", "band_gap_with_spin_orbit_eV": 3.88}, "structure": {"cell": {"a": 5.372, "b": 5.39, "c": 6.426, "alpha": 113.88, "beta": 114.01, "gamma": 90.69}, "sites": [["Zn", "1a", 0, 0, 0], ["Al", "1a", 0.5086, 0.491, 0.0001], ["Al", "1a", 0.7641, 0.2562, 0.5094], ["Se", "1a", 0.3849, 0.8654, 0.2738], ["S", "1a", 0.1333, 0.1308, 0.7469], ["S", "1a", 0.6261, 0.6108, 0.747], ["S", "1a", 0.875, 0.3784, 0.2555]], "relaxed_in": "r²SCAN", "starting_structure": "a calculated one from the Open Quantum Materials Database"}, "ground_state": {"method": "r²SCAN", "program": "dft", "energy_above_hull_meV_per_atom": 8, "band_gap_eV": 3.34, "magnetic_order": "none"}, "notes_on_the_results": {"notes": ["Spin–orbit coupling doesn't change the gap in r²SCAN on this structure, and so is taken not to change HSE06's."]}, "run_times": {"this_property": ["HSE06 single point with band energies (7 atoms, 45 k-points, bands at 7 k-points): 15 s on 16 vCPUs (AMD EPYC).", "r²SCAN+SOC single point with band energies (7 atoms, 72 k-points, with a search for the band edges over many further k-points): 24 s on 16 vCPUs (AMD EPYC).", "Together these used 10 vCPU-minutes.", "Of these, the runs added for a study of the band edges with spin–orbit coupling (methods run: r²SCAN+SOC) used 6.4 vCPU-minutes.", "A calculation may also rest on runs that weren't added for it."]}}